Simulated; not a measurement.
{"formula": "CaFeF5", "space_group": "C2/c", "property": "electric field gradients and quadrupole couplings", "method": {"name": "r²SCAN+U (U = 2.5 eV on Fe)", "program": "dft", "known_error": "In our tests on 74 crystals, none a known magnet or with a U, 83 quadrupole couplings lay typically 10% from the measured ones, but small ones can be far off, and in four salts with nearly degenerate d orbitals Fe's Mössbauer splittings were mostly 1.6 to 3 times too large."}, "notes": ["The gradients are for atoms at rest. Vzz is the tensor's principal value of largest size. A coupling is the size of eQVzz/h, for the isotope's tabulated quadrupole moment Q (Stone, IAEA, INDC(NDS)-0833, 2021). A site's number counts its element's sites in the structure's order.", "The gradients are those of the magnetic state, whose order, uneven filling of the orbitals or slight distortion can give a site a gradient or an asymmetry that the structure's symmetry forbids. Where it makes a site's atoms differ, the largest is given. An NQR line leaves out the hyperfine field of that order, which would split it.", "The remaining notes are on the crystal's structure and ground state.", "In our tests on five chlorides and bromides, the gap in r²SCAN with a U was up to 1.5 eV too narrow. We have tested no fluoride, whose gap may be several eV too narrow.", "r²SCAN+U can choose the wrong magnetic order, or give one to a crystal that really has none."], "caution": "Some of these results are doubtful; see the notes after them.", "structure": {"cell": {"a": 9.029, "b": 6.488, "c": 7.648, "beta": 115.16}, "sites": [["Ca", "4e", 0, 0.4553, 0.25], ["Fe", "4a", 0, 0, 0], ["F", "4e", 0, 0.0782, 0.25], ["F", "8f", 0.0126, 0.2965, 0.9706], ["F", "8f", 0.2303, 0.022, 0.6191]], "relaxed_in": "r²SCAN+U (U = 2.5 eV on Fe)", "starting_structure": "a calculated one from the Materials Project"}, "values": {"sites": {"Ca": {"Vzz_1e21_V_per_m2": -2.41, "asymmetry": 0.58, "Vzz_axis": "towards a neighbouring F", "isotope": "43Ca", "quadrupole_coupling_size_MHz": 2.38, "highest_NQR_line_MHz": 0.492}, "Fe": {"Vzz_1e21_V_per_m2": 5.97, "asymmetry": 0.97}, "F1": {"Vzz_1e21_V_per_m2": 9.2, "asymmetry": 0.61}, "F2": {"Vzz_1e21_V_per_m2": 6.15, "asymmetry": 0.78}, "F3": {"Vzz_1e21_V_per_m2": 7.73, "asymmetry": 0.08}}}, "ground_state": {"method": "r²SCAN+U", "program": "dft", "energy_above_hull_meV_per_atom": 17, "magnetic_order": "antiferromagnetic"}, "notes_on_the_results": {"notes": ["Where the asymmetry is near 1, Vzz's sign and axis say little."]}, "run_times": {"this_property": ["r²SCAN+U single point with electric field gradients (28 atoms, 105 k-points, spin-polarised): 82 s on 16 vCPUs (AMD EPYC)."]}}